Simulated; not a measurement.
{"formula": "Ag2GaBO4", "space_group": "I-4", "property": "point defect", "of": {"defect": "Mg on Ga's site"}, "method": {"name": "r²SCAN supercell at one k-point, searched from several starting structures in PBEsol, relaxed in VASP, given its energies by single points in our DFT code, corrected for its size, and set against HSE06's band edges", "program": "VASP 6.6.1 for the supercells' structures, with our DFT code for their energies, our DFT code for the band edges and the permittivity, and pydefect 0.10.1 for the correction", "known_error": "Twenty-four acceptors' levels were 0.26 eV from measured ones on average, and mostly too deep, and localised holes were up to 0.8 eV too deep; formation energies were 0.5 eV off for Schottky and Frenkel pairs, nearly all in halides, and a like calculation of neutral oxygen vacancies was 0.8 eV off. All those tests but the oxygen vacancies' had VASP's energies for the supercells, and not our DFT code's. The cells weren't relaxed again in our DFT code, which would usually change the energies only slightly. A capture's relaxation and emission peak are more sensitive to that."}, "notes": ["Charges from +1 to −1 were calculated, in a supercell of 64 atoms whose images lie 9.8 Å apart. There, at one mean-value k-point, away from Γ, VASP relaxed eight defect structures with PBEsol, and then, with r²SCAN, the best at each charge that the defect held. A relaxation stops, often at its first step in the second functional, once it is predicted to gain under 4 meV more in the first or 8 meV in the second, and that gain is counted. One that runs out of steps may have up to 50 meV left. The size correction (after Kumagai and Oba) uses a static permittivity of 10.7 to 11.7 by axis.", "Only the nearest neighbours are listed, so longer bonds may be left out.", "The remaining notes are on the crystal's structure and ground state.", "r²SCAN puts Cu's and Ag's filled d levels too high, so such a compound's gap is typically 0.8 to 1.5 eV too narrow, and can close."], "caution": "Some of these results are doubtful; see the notes after them.", "values": {"host_band_gap_eV": 2.07, "stable_charges": [0, -1], "further_charges_may_be_stable": true, "transition_levels": [{"charges": "0/-1", "above_valence_band_eV": 1.28, "below_conduction_band_eV": 0.79, "kind": "hole localised at the defect"}], "formation_energy_with_fermi_level_at_valence_band_top_eV": {"0": 0.62, "-1": 1.9}, "formation_energy_with_fermi_level_in_mid_gap_eV": 0.62, "growth_for_these_energies": {"chemical_potentials_from_elements_at_0_K_eV": {"Mg": -5.97, "Ga": -4.94}, "in_equilibrium_with": ["the phases into which the crystal would decompose, in its place", "solid Ag₃B₅O₉ from the Materials Project", "solid AgGaO₂ from the Materials Project", "solid Ag₃O from the Materials Project", "solid AgBO₂ from the Materials Project", "solid Mg₂B₂O₅ from the Materials Project"]}, "unpaired_electrons": {"0": 1, "-1": 0}, "capture_of_a_carrier": {"charge_before": 0, "captures": "electron", "zero_phonon_line_eV": 0.79, "relaxation_energy_eV": 0.8, "mean_phonon_energy_meV": 62, "huang_rhys_factor": null, "classical_barrier_to_nonradiative_capture_eV": 0.0, "emission_peak_if_radiative_eV": null, "emission_width_at_300_K_eV": null}}, "structure": {"cell": {"a": 4.894, "c": 7.507}, "sites": [["Ag", "2a", 0, 0, 0], ["Ag", "2c", 0, 0.5, 0.25], ["Ga", "2b", 0, 0, 0.5], ["B", "2d", 0, 0.5, 0.75], ["O", "8g", 0.1277, 0.2842, 0.6385]], "relaxed_in": "r²SCAN", "starting_structure": "a calculated one from the Alexandria database"}, "ground_state": {"method": "r²SCAN", "program": "our DFT code", "energy_above_hull_meV_per_atom": 77, "magnetic_order": "none"}, "notes_on_the_results": {"notes": ["Aligned by the mean electrostatic potential, HSE06's valence-band top lies 0.89 eV below r²SCAN's, and its conduction-band bottom 0.32 eV above r²SCAN's, whose gap is 0.87 eV with the supercell's settings. Unless it is said below, a deep level stays put while those edges move, so its depth changes by that edge's shift.", "The formation energies and levels are from single points in our DFT code with r²SCAN, at the same k-point, on the structures that VASP relaxed: the perfect cell's and the defect's at a charge of −1, and also as the trapped hole distorts it. The elements' energies are our DFT code's too, as the chemical potentials are. The structures, the spins, the orbitals that decide which states count and the relaxation that follows a capture are VASP's. So are r²SCAN's own gap and band edges above, and the energy by which the perfect crystal traps a carrier, which therefore compares only roughly with the energies here.", "At the level (0/−1) the hole is localised on a single Ag (one with 4 O neighbours). Its energy is taken from the orbital that it empties, in the distorted cell with that orbital filled, since r²SCAN would spread it out, and moves with the valence-band top from r²SCAN to HSE06. It isn't known whether the defect can turn positive, since no starting structure put a second hole into the first one's distortion.", "At a charge of −1, it has 4 O at 1.92 Å, where Ga had 4 O at 1.85 Å. At a charge of 0 the defect has the localised hole. 65% of its orbital is on one Ag, with 20% in all on three O nearby. The Ag's 4 bonds to O, of 2.31 Å, shorten by between 0.08 and 0.13 Å.", "By these energies the crystal can't form from O₂ at 1000 K and 1 bar (−1.10 eV for O), so, of the growths that its competing phases allow, the one that needs the least of that gas is taken, whether or not it is the best. These energies put the crystal 77 meV per atom above its competing phases of other formulas, so it is taken as level with them, which narrows the chemical potentials' range or fixes them.", "At a charge of 0 the defect can capture an electron from the conduction-band bottom, which frees 0.79 eV. The atoms then move, by 4.3 amu^½ Å in mass-weighted distance, and give 0.80 eV to phonons, which is more than that, so it gives off no light. Of that relaxation, 0.31 eV is the correction for the cell's size, mostly for the ions' polarisation beyond it. The motion and its forces are only those within the cell. By the forces that set off that motion, the phonons' mean energy is 62 meV, and so the Huang–Rhys factor is 13. The two states' parabolas cross 0.00 eV up, which is the classical barrier to capture without light. Any error in HSE06's gap passes into these energies. Stiff modes rule the phonons' mean energy, and far softer ones the atoms' motion, so that Huang–Rhys factor can't be trusted. In our tests in GaN, this method's emission peaks were 0.15 to 0.9 eV too low.", "By this method a hole also traps itself in the perfect crystal, by 0.61 eV, so no more than the rest of its depth binds it to the defect.", "With the Fermi level less than 0.17 eV below the conduction-band bottom its energy is below zero, so it would form until it had pushed the Fermi level back. No growth is in equilibrium with so unstable a crystal. Its own atoms' chemical potentials are on average 0.08 eV higher than those that are used, and one element's may be many times that, which would shift the formation energies, but not the levels."]}, "run_times": {"this_property": ["Our DFT code, r²SCAN single point, 4 runs: from 5 s (8 atoms, 5×5×5 k-mesh) to 25 s (64 atoms, 1 k-point, charged cell) on 4 vCPUs (Intel Xeon), summing to 76 s.", "Our DFT code, HSE06 single point with band energies (8 atoms, 6×6×6 k-mesh, bands at 2 k-points): 30 s on 16 vCPUs (AMD EPYC).", "Our DFT code, r²SCAN single point with band energies, 2 runs (8 atoms, 6×6×6 k-mesh): 10 s (bands at 18 k-points) and 11 s (bands at 4 k-points) on 4 vCPUs (Intel Xeon).", "Our DFT code, r²SCAN DFPT Γ-point phonons, permittivity and Born charges with their ground state (8 atoms, 245 k-points, further k-points of its own for the field's response): 1.9 min on 4 vCPUs (Intel Xeon 6975P-C).", "pydefect, finite-size charge corrections, 12 runs: 1 to 4 s each on 4 vCPUs (AMD EPYC), summing to 28 s.", "Its runs, timed or not, include those on the perfect crystal, and any on an element, but not those behind its hull of competing phases."]}}